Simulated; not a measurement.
{"material": "amorphous Si₀.₆Zr₀.₄O₂ on 4H-SiC", "family": "amorphous insulators on GaN and silicon carbide", "design": {"channel": "4H-SiC", "host": "Si", "guest": "Zr", "share": 0.4, "nitrogen": 0}, "what": "one cell of amorphous Si₀.₆Zr₀.₄O₂", "formula": "Zr14O70Si21", "method": "Quenched from the melt with the learned potential PET-MAD, which also gave the vibrations, and relaxed with its cell in r²SCAN (our DFT code). The gap with vibrations is from one snapshot, so its difference from the gap at rest is noisy. A gap is at Γ. It passes over one filled level for every 20 anions, and up to as many empty ones that are spread over fewer than ten atoms. The optical permittivity is from r²SCAN in VASP.", "check_against_measurements": {"summary": "Barriers for holes were compared with 18 photoemission values from three groups, mostly of simple oxides on GaN. A change of insulator within one group's values was 0.63 eV off, against 1.03 eV for predicting no change, but among the metal oxides alone it was hardly better than predicting no change. Barriers for electrons failed the same check (1.6 eV off, no better than no change), and oxynitrides, the interface's own dipole and the other properties are unchecked.", "properties": {"barrier for holes": {"bar": "missed, with an error in a change of 0.63 eV, where 0.5 was allowed and predicting no change gives 1.03", "least_change_taken_as_resolved": "0.65 eV"}}, "failed": {"barrier for electrons": "an error in a change of 1.63 eV, against a bar of 0.50 and 1.60 for predicting no change"}}, "known_limit": "Against 12 measured cases on GaN and SiC, ten of this method's conduction edges were within about 0.8 eV, as often high as low. MgO's was about 3 eV too low, and that of an oxide of Al and Ti 1.5 eV too high. So a change in the barrier for electrons between insulators was no better than predicting none.", "caveats": ["By our own rule, a cell is partly crystallised if its cations' strongest Bragg peak is over half a perfect crystal's. Glassy ones have 0.15 to 0.4 of it, and some lie between.", "The hybrid's gaps of these glasses can miss those of real films by about 2 eV either way. Silica's is 9.9 eV against a measured 8.9 (Afanas'ev and Stesmans, 2000), and MgO's barriers on GaN are 2.3 eV for holes and 0.1 for electrons, against a measured 1.2 and 2.8 (Supardan and colleagues, 2019)."], "quench_ps": 13.8, "partly_crystallised": false, "density_g_cm3": 3.296, "optical_permittivity_zz": 2.926, "gap_ev": {"r2scan": 4.922, "hse06": 6.095, "dielectric_dependent_pbe0": 7.801, "dielectric_dependent_pbe0_with_vibrations": 7.737}, "cations": {"Si": {"anions_around": 4.095, "median_bond_angstrom": 1.624}, "Zr": {"anions_around": 5.786, "median_bond_angstrom": 2.098}}, "largest_force_left_ev_angstrom": 0.05, "structure_from_learned_potential": {"lattice_angstrom": [[11.468, 0.0, 0.0], [0.0, 11.468, 0.0], [0.0, 0.0, 11.468]], "sites_fractional": [["Si", 0.0137, 0.9083, 0.9288], ["O", 0.8202, 0.5758, 0.674], ["O", 0.591, 0.1738, 0.9692], ["Si", 0.5387, 0.0427, 0.7179], ["O", 0.757, 0.7968, 0.8052], ["O", 0.6627, 0.1892, 0.2611], ["O", 0.7788, 0.6931, 0.0163], ["O", 0.2929, 0.1519, 0.2642], ["O", 0.0184, 0.1041, 0.5805], ["O", 0.107, 0.1941, 0.1316], ["O", 0.832, 0.1725, 0.0993], ["O", 0.2705, 0.6799, 0.9815], ["O", 0.8778, 0.5762, 0.2249], ["O", 0.0575, 0.8794, 0.2038], ["Zr", 0.782, 0.8706, 0.1174], ["Si", 0.1829, 0.6262, 0.6331], ["Zr", 0.8863, 0.5459, 0.0542], ["O", 0.8077, 0.6245, 0.4487], ["Si", 0.5132, 0.8811, 0.3752], ["Zr", 0.8129, 0.9234, 0.4173], ["O", 0.1739, 0.425, 0.8696], ["Si", 0.9644, 0.1414, 0.4569], ["Si", 0.2371, 0.3043, 0.8307], ["O", 0.6591, 0.5971, 0.2734], ["O", 0.6386, 0.8577, 0.9972], ["O", 0.4054, 0.3708, 0.5878], ["O", 0.9895, 0.2228, 0.9426], ["Zr", 0.4877, 0.2092, 0.2509], ["O", 0.3201, 0.65, 0.5735], ["O", 0.1203, 0.4203, 0.2676], ["O", 0.2122, 0.9756, 0.614], ["O", 0.4543, 0.5287, 0.7504], ["Si", 0.6857, 0.7482, 0.9178], ["Si", 0.9361, 0.5257, 0.7333], ["O", 0.0446, 0.0901, 0.3413], ["Zr", 0.4513, 0.5284, 0.5535], ["O", 0.2757, 0.4627, 0.1153], ["O", 0.471, 0.3584, 0.1643], ["O", 0.5754, 0.6718, 0.8886], ["Zr", 0.5302, 0.0179, 0.005], ["Si", 0.7318, 0.6092, 0.5694], ["O", 0.6007, 0.3691, 0.841], ["Si", 0.1014, 0.1556, 0.9976], ["Si", 0.4709, 0.4207, 0.8401], ["Zr", 0.0947, 0.3419, 0.5784], ["Zr", 0.1855, 0.7868, 0.1147], ["O", 0.2267, 0.953, 0.3329], ["Si", 0.7506, 0.1077, 0.1922], ["O", 0.801, 0.782, 0.2805], ["O", 0.519, 0.7747, 0.2802], ["Zr", 0.4014, 0.6713, 0.8564], ["Zr", 0.1263, 0.5911, 0.8928], ["Si", 0.729, 0.8441, 0.6739], ["Si", 0.4152, 0.4715, 0.1039], ["O", 0.4482, 0.9916, 0.3145], ["O", 0.7833, 0.2388, 0.8742], ["O", 0.4645, 0.5934, 0.1549], ["O", 0.0939, 0.0143, 0.9803], ["O", 0.6257, 0.5213, 0.5578], ["O", 0.3049, 0.9098, 0.1338], ["O", 0.6683, 0.0121, 0.1243], ["O", 0.4622, 0.2265, 0.4153], ["O", 0.2453, 0.6233, 0.7673], ["O", 0.0707, 0.7816, 0.9691], ["O", 0.4374, 0.0654, 0.6236], ["O", 0.9656, 0.3983, 0.6843], ["O", 0.0668, 0.5448, 0.0705], ["O", 0.4834, 0.0038, 0.8421], ["Zr", 0.3614, 0.2128, 0.551], ["O", 0.3939, 0.8073, 0.7573], ["O", 0.8344, 0.0933, 0.4471], ["O", 0.6435, 0.9214, 0.4088], ["O", 0.4275, 0.0835, 0.1269], ["O", 0.6116, 0.1639, 0.7381], ["O", 0.8318, 0.001, 0.2457], ["O", 0.2122, 0.1998, 0.9219], ["O", 0.9939, 0.2786, 0.4328], ["O", 0.205, 0.2672, 0.6965], ["O", 0.0492, 0.6129, 0.7178], ["O", 0.4422, 0.8388, 0.4861], ["O", 0.4406, 0.4862, 0.9637], ["O", 0.6752, 0.7357, 0.6001], ["O", 0.1563, 0.5015, 0.565], ["Si", 0.6449, 0.2355, 0.8542], ["Si", 0.7877, 0.641, 0.3096], ["O", 0.1473, 0.7643, 0.6002], ["O", 0.0073, 0.897, 0.4318], ["O", 0.8435, 0.8853, 0.598], ["O", 0.0089, 0.9146, 0.7894], ["Si", 0.8617, 0.2554, 0.9895], ["O", 0.889, 0.9173, 0.9965], ["Si", 0.5216, 0.6323, 0.2783], ["Si", 0.0858, 0.9484, 0.3233], ["Zr", 0.1417, 0.2477, 0.2938], ["Si", 0.3277, 0.0114, 0.2357], ["O", 0.3791, 0.3151, 0.8281], ["O", 0.4572, 0.567, 0.3826], ["O", 0.2152, 0.2563, 0.4619], ["O", 0.1913, 0.6506, 0.2235], ["Si", 0.163, 0.5195, 0.1789], ["O", 0.9364, 0.5423, 0.8768], ["O", 0.8424, 0.3857, 0.0402], ["Zr", 0.0492, 0.9287, 0.6209], ["Zr", 0.3212, 0.8406, 0.6053], ["O", 0.6332, 0.9458, 0.6773]]}, "structure_after_r2scan": {"lattice_angstrom": [[11.653, 0.185, 0.052], [0.185, 11.265, 0.106], [0.052, 0.106, 11.468]], "sites_fractional": [["Si", 0.0098, 0.9107, 0.9301], ["O", 0.8245, 0.5737, 0.6754], ["O", 0.5907, 0.1727, 0.9677], ["Si", 0.5358, 0.0385, 0.7194], ["O", 0.7556, 0.7921, 0.8046], ["O", 0.6624, 0.1889, 0.2637], ["O", 0.7767, 0.6879, 0.0161], ["O", 0.2911, 0.1523, 0.2635], ["O", 0.013, 0.1112, 0.5796], ["O", 0.1053, 0.1984, 0.1293], ["O", 0.8258, 0.1719, 0.0943], ["O", 0.2701, 0.6855, 0.9795], ["O", 0.8786, 0.5635, 0.2249], ["O", 0.0624, 0.8857, 0.2064], ["Zr", 0.7819, 0.8667, 0.1181], ["Si", 0.1846, 0.6295, 0.632], ["Zr", 0.8885, 0.5413, 0.0534], ["O", 0.807, 0.6087, 0.448], ["Si", 0.5198, 0.8791, 0.3785], ["Zr", 0.8152, 0.9242, 0.4168], ["O", 0.1753, 0.4277, 0.8697], ["Si", 0.9615, 0.1488, 0.4546], ["Si", 0.2375, 0.3047, 0.8299], ["O", 0.6625, 0.5923, 0.2705], ["O", 0.6422, 0.8582, 0.9993], ["O", 0.4067, 0.3709, 0.5876], ["O", 0.9853, 0.2195, 0.9393], ["Zr", 0.489, 0.2036, 0.2549], ["O", 0.32, 0.6518, 0.5718], ["O", 0.1226, 0.4246, 0.2707], ["O", 0.2085, 0.9833, 0.6108], ["O", 0.4504, 0.5306, 0.7514], ["Si", 0.6833, 0.7462, 0.918], ["Si", 0.9419, 0.529, 0.7355], ["O", 0.0447, 0.0944, 0.3417], ["Zr", 0.4561, 0.529, 0.5557], ["O", 0.2783, 0.4663, 0.1177], ["O", 0.4715, 0.3561, 0.1666], ["O", 0.5705, 0.6786, 0.8897], ["Zr", 0.532, 0.0169, 0.0078], ["Si", 0.7343, 0.6021, 0.5711], ["O", 0.597, 0.3682, 0.837], ["Si", 0.0988, 0.1557, 0.997], ["Si", 0.4673, 0.4192, 0.8419], ["Zr", 0.0948, 0.3449, 0.5752], ["Zr", 0.1859, 0.7937, 0.1112], ["O", 0.2274, 0.9519, 0.3399], ["Si", 0.7492, 0.1073, 0.1911], ["O", 0.8041, 0.7751, 0.282], ["O", 0.525, 0.7757, 0.28], ["Zr", 0.3985, 0.6756, 0.8545], ["Zr", 0.1254, 0.5975, 0.892], ["Si", 0.7306, 0.8413, 0.6721], ["Si", 0.4156, 0.4731, 0.106], ["O", 0.4459, 0.9909, 0.3217], ["O", 0.7801, 0.2298, 0.8665], ["O", 0.4662, 0.5941, 0.1565], ["O", 0.0922, 0.0108, 0.9848], ["O", 0.6284, 0.517, 0.5681], ["O", 0.3052, 0.9108, 0.1385], ["O", 0.6677, 0.0112, 0.1281], ["O", 0.4565, 0.2217, 0.4173], ["O", 0.2431, 0.6296, 0.7669], ["O", 0.0666, 0.7804, 0.9705], ["O", 0.4328, 0.0596, 0.6277], ["O", 0.9745, 0.3982, 0.6908], ["O", 0.0677, 0.5422, 0.0698], ["O", 0.4863, 0.9981, 0.8459], ["Zr", 0.3569, 0.2123, 0.5542], ["O", 0.3863, 0.8131, 0.7521], ["O", 0.8363, 0.0973, 0.442], ["O", 0.6476, 0.9223, 0.406], ["O", 0.4306, 0.0811, 0.1312], ["O", 0.604, 0.1619, 0.7361], ["O", 0.8329, 0.9979, 0.2434], ["O", 0.2075, 0.1963, 0.9183], ["O", 0.9921, 0.2873, 0.4311], ["O", 0.2092, 0.2707, 0.6948], ["O", 0.0502, 0.6184, 0.7171], ["O", 0.4545, 0.8322, 0.4916], ["O", 0.44, 0.4862, 0.9651], ["O", 0.6812, 0.7345, 0.596], ["O", 0.1568, 0.5053, 0.5641], ["Si", 0.6429, 0.2316, 0.8498], ["Si", 0.7888, 0.6313, 0.3093], ["O", 0.1482, 0.7703, 0.5972], ["O", 0.0083, 0.899, 0.434], ["O", 0.8432, 0.8852, 0.598], ["O", 0.0081, 0.9212, 0.7907], ["Si", 0.8562, 0.2517, 0.9807], ["O", 0.8859, 0.9198, 0.9967], ["Si", 0.5269, 0.6307, 0.2772], ["Si", 0.0885, 0.9499, 0.3268], ["Zr", 0.1422, 0.2485, 0.292], ["Si", 0.3283, 0.0098, 0.2403], ["O", 0.3776, 0.3138, 0.8316], ["O", 0.4653, 0.5668, 0.3847], ["O", 0.2132, 0.2548, 0.4621], ["O", 0.1863, 0.6553, 0.2201], ["Si", 0.1628, 0.5223, 0.1775], ["O", 0.9424, 0.5474, 0.8779], ["O", 0.8344, 0.3861, 0.0256], ["Zr", 0.0498, 0.9334, 0.6217], ["Zr", 0.3209, 0.8455, 0.598], ["O", 0.6322, 0.9436, 0.6748]]}, "run_times": ["r²SCAN and HSE06 on the channel's crystal in our DFT code (8 atoms): 8 s on 16 vCPUs (Intel Xeon).", "melt, quench and vibrations of the glass with PET-MAD, 6 runs (105 atoms): 914 to 1,838 s each on 4 vCPUs (AMD EPYC, Intel Xeon).", "r²SCAN relaxation of the glass in our DFT code, 6 runs (105 atoms): 167 to 313 s each on 16 vCPUs (AMD EPYC).", "levels of the glass in our DFT code, once with HSE06 and twice with dielectric-dependent PBE0, 6 runs (105 atoms): 193 to 270 s each on 16 vCPUs (AMD EPYC).", "melt and quench of the insulator on the channel with PET-MAD, 10 runs (285 atoms): 733 to 1,445 s each on 16 vCPUs (AMD EPYC, Intel Xeon).", "r²SCAN relaxation of the stack in our DFT code, 10 runs (381 atoms): 179 to 457 s each on 16 vCPUs (AMD EPYC, Intel Xeon)."]}